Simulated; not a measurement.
{"material": "amorphous SiO₂/largely crystalline HfO₂ with an oxide layer of 75% Y and 25% Ta", "family": "dipole layers between amorphous silica and largely crystalline hafnia", "design": {"dopant": "Y", "codopant": "Ta", "share": 25}, "added_cations_1e14_per_cm2": {"Ta": 1.81, "Y": 5.44}, "method": "Learned potentials made this structure. NEP89 quenched the two films, and PET-MAD relaxed them, and then, with every mass set to 25 u, melted the middle of the stack at 5000 K, held it at 3200 K for 4.5 ps, cooled it to 1400 K in 9 ps and then to 100 K, and relaxed it. r²SCAN at 500 eV (PAW, Γ point, dipole correction) then relaxed it for up to 12 steps, towards 0.12 eV/Å. Atoms tagged 0 stayed where the potentials put them, and those tagged 2 moved as one body. The undoped stacks' and crystalline oxides' values were calculated beforehand in the DFT code, with the same PAW files. A threshold shift is the vacuum step of a blank, which is the same stack with a layer of HfO₂, less this stack's.", "check_against_measurements": "This method missed its check: for six elements, differences between mean shifts were 0.32 V off, where 0.25 was allowed and predicting no change gives 0.44. That supports a large change's direction, and not its size. The other quantities are unchecked. Measured with Y alone, in other stacks: −0.14 V for 0.1 nm of its oxide, and −0.22 V for 0.7 nm (Zheng et al., IEEE Transactions on Electron Devices, 2022).", "limits": "There is no silicon channel, gate metal or fixed charge, and the layer was put at the interface by hand. The potentials have no explicit long-range electrostatics. PET-MAD's energies favour large dipoles more than r²SCAN's do, so it probably exaggerates differences between layers. The slab's free faces can set its gap. The melt's height is fixed by an assumed volume for each oxide, which the added thickness mostly repeats.", "note": "This is one small glass. Its step scatters from glass to glass by 0.6 to 1.2 V, depending on the layer, so only the mean of many is a prediction. A state's shares are as the DFT code divides it among the atoms, and another division would give other shares.", "zero_of_the_shifts": "The blank only adds HfO₂ to HfO₂, which should shift nothing, yet its vacuum step lies 0.26 ± 0.05 V from that of the stack with no layer, for an unknown cause. So the zero of these shifts is unsure by about that much, and those from the blank were mostly more negative than the measured ones. This layer's mean shift is negative from the blank and positive from the stack with no layer, so the calculation doesn't show which way it moves a threshold.", "threshold_shift_of_all_cells_V": {"mean": -0.205, "standard_error": 0.072, "cells": 128, "mean_from_the_stack_with_no_layer": 0.06}, "r2SCAN": {"vacuum_step_hafnia_less_silica_eV": -2.53, "slab_gap_eV": 3.52, "highest_filled_state_shares": {"Si": 0.03, "O": 0.95, "Hf": 0.0, "Y": 0.02, "Ta": 0.0}, "lowest_empty_state_shares": {"Si": 0.0, "O": 0.4, "Hf": 0.6, "Y": 0.0, "Ta": 0.0}, "threshold_shift_V": 1.004, "largest_force_left_eV_per_angstrom": 0.091, "dopants": {"Ta": {"effective_coordination_number": 5.06, "oxygen_bond_angstrom": 1.944, "share_of_its_oxygens_on_Si": 0.27, "share_of_its_oxygens_on_Hf": 0.55}, "Y": {"effective_coordination_number": 4.98, "oxygen_bond_angstrom": 2.248, "share_of_its_oxygens_on_Si": 0.55, "share_of_its_oxygens_on_Hf": 0.32}}, "Si_O_Si_bridges": 41, "oxygens_on_one_Si": 14, "O_O_bonds": 0}, "structure_from_the_learned_potentials": {"cell_angstrom": [10.5, 10.5, 30.0], "elements": "Si Si O O Si O Si O Si Si O O O O O O Si O O Si O O Si O O O O O Si O O O O Si O O Si Si O O Si O Si Si O O Si Si O O O O O O Si O O O O O O O Si O O Si O Si Si O O Si O O O Hf Hf O Hf Hf O Hf Hf O O O O O O Hf O O O O O O O O O Hf Hf O O O Hf Hf O O O Hf O O O O Hf O Hf O O Hf Hf O Hf Hf Hf Hf O O O O O Hf O Hf O O O O O Hf O O O Hf Y O O O O Y Ta Y O O Ta O O O Y O O Y O Y O O", "tags": "1010111100011110001000011011000000011001111000111010100111000110000100011122122211121221221112212221211211121222212111221211212111222211212111221111111111111111111111", "positions_angstrom": [[0.382, 4.169, 12.004], [3.743, 7.962, 6.495], [10.038, 7.993, 13.557], [6.683, 7.696, 8.39], [9.459, 6.824, 12.474], [1.231, 7.794, 9.828], [6.215, 9.555, 12.302], [2.695, 5.583, 9.51], [7.82, 4.75, 7.548], [2.595, 2.684, 7.825], [5.491, 1.182, 6.662], [2.939, 0.782, 13.46], [5.325, 5.382, 12.833], [5.602, 0.38, 13.074], [6.047, 9.811, 10.705], [7.615, 5.301, 9.067], [2.109, 6.927, 8.805], [10.08, 1.79, 8.661], [6.041, 6.786, 10.768], [6.416, 6.373, 9.275], [4.412, 10.348, 8.624], [3.906, 3.559, 8.144], [4.159, 0.345, 7.087], [8.654, 1.057, 11.73], [3.435, 6.811, 11.959], [9.396, 4.462, 7.385], [6.871, 3.38, 11.988], [4.265, 1.131, 11.0], [6.806, 7.455, 6.778], [1.114, 6.364, 7.673], [6.284, 1.548, 9.158], [2.072, 2.208, 9.261], [2.573, 7.153, 5.643], [4.028, 4.717, 9.265], [5.128, 5.672, 8.612], [0.145, 3.77, 10.43], [10.167, 8.254, 9.924], [6.64, 1.864, 7.592], [7.368, 5.939, 6.523], [0.172, 5.73, 12.384], [1.597, 4.172, 16.639], [1.901, 3.849, 12.487], [10.073, 0.358, 11.76], [9.496, 8.738, 6.85], [3.752, 9.564, 6.195], [1.523, 3.654, 7.151], [4.25, 1.248, 12.644], [0.574, 2.296, 9.859], [4.59, 4.124, 10.655], [0.493, 5.216, 5.455], [5.46, 8.195, 12.823], [6.892, 3.44, 7.315], [8.09, 6.333, 13.077], [9.544, 8.254, 8.412], [1.056, 6.641, 6.081], [9.311, 7.306, 10.916], [10.179, 9.666, 10.673], [0.717, 1.39, 11.198], [3.296, 7.754, 8.06], [2.926, 1.389, 6.934], [8.011, 1.134, 7.195], [0.072, 0.117, 13.33], [5.395, 3.888, 12.032], [10.473, 7.84, 5.898], [5.292, 7.533, 6.163], [9.605, 1.288, 7.167], [10.063, 10.273, 6.785], [5.26, 0.479, 9.872], [0.107, 3.94, 6.447], [7.954, 8.522, 6.308], [10.096, 2.412, 6.059], [5.004, 6.862, 11.998], [5.8, 2.275, 20.911], [8.443, 9.191, 20.519], [1.868, 4.012, 22.728], [8.588, 0.51, 24.11], [7.109, 2.142, 18.98], [4.586, 7.516, 22.534], [3.341, 0.513, 24.119], [6.002, 2.262, 23.009], [5.56, 7.006, 18.538], [1.552, 9.256, 18.627], [1.689, 2.042, 19.155], [9.838, 4.015, 22.523], [0.466, 2.145, 20.827], [9.837, 0.513, 22.527], [4.637, 2.266, 24.486], [5.252, 9.234, 20.763], [4.587, 0.516, 22.531], [0.754, 5.763, 23.009], [8.343, 0.527, 18.609], [7.489, 8.05, 15.359], [7.653, 2.302, 16.963], [9.836, 7.514, 22.524], [1.867, 7.514, 22.729], [5.584, 0.904, 18.74], [9.885, 2.265, 24.484], [7.445, 9.264, 24.533], [7.444, 5.758, 24.538], [9.101, 0.708, 16.715], [6.002, 9.263, 23.011], [0.832, 4.044, 19.232], [0.025, 4.666, 16.671], [2.194, 2.263, 24.545], [9.613, 7.65, 20.491], [9.51, 0.388, 20.349], [8.506, 5.969, 20.097], [2.195, 9.263, 24.544], [0.535, 9.311, 20.786], [3.339, 7.513, 24.121], [7.116, 0.512, 22.718], [4.587, 4.02, 22.534], [1.867, 0.513, 22.731], [3.331, 2.53, 20.18], [0.754, 2.262, 23.013], [4.697, 6.039, 15.328], [7.013, 5.614, 18.78], [5.848, 5.771, 20.86], [9.886, 9.259, 24.484], [8.591, 7.509, 24.11], [9.681, 3.966, 20.384], [7.444, 2.26, 24.532], [4.543, 0.614, 20.315], [4.62, 7.381, 20.28], [0.753, 9.262, 23.012], [1.658, 5.946, 19.298], [7.117, 4.013, 22.719], [2.944, 7.754, 19.12], [8.479, 2.219, 20.555], [2.23, 9.14, 16.789], [7.114, 7.51, 22.726], [3.339, 4.012, 24.12], [9.886, 5.76, 24.481], [8.59, 4.01, 24.108], [0.437, 5.839, 20.938], [1.989, 2.757, 17.344], [4.636, 5.763, 24.495], [2.373, 5.436, 17.418], [2.194, 5.763, 24.54], [4.637, 4.006, 20.47], [0.344, 7.522, 18.826], [5.87, 3.959, 18.856], [4.638, 9.265, 24.49], [6.0, 5.76, 23.017], [3.578, 7.186, 16.652], [7.979, 4.013, 14.871], [3.319, 5.57, 20.348], [10.005, 3.224, 13.013], [4.521, 2.85, 12.983], [2.991, 5.534, 13.72], [8.604, 9.128, 14.459], [1.354, 9.089, 14.649], [8.023, 0.405, 15.009], [2.291, 7.233, 14.859], [8.778, 3.861, 16.539], [10.011, 9.535, 15.889], [7.685, 5.528, 16.901], [8.541, 3.886, 18.658], [1.291, 2.247, 13.899], [7.731, 9.332, 12.775], [10.016, 2.256, 15.924], [8.032, 2.245, 13.338], [0.326, 0.488, 18.564], [6.818, 5.984, 14.769], [2.773, 0.18, 19.419], [2.059, 3.996, 15.115]]}, "structure_after_r2SCAN": {"cell_angstrom": [10.5, 10.5, 30.0], "elements": "Si Si O O Si O Si O Si Si O O O O O O Si O O Si O O Si O O O O O Si O O O O Si O O Si Si O O Si O Si Si O O Si Si O O O O O O Si O O O O O O O Si O O Si O Si Si O O Si O O O Hf Hf O Hf Hf O Hf Hf O O O O O O Hf O O O O O O O O O Hf Hf O O O Hf Hf O O O Hf O O O O Hf O Hf O O Hf Hf O Hf Hf Hf Hf O O O O O Hf O Hf O O O O O Hf O O O Hf Y O O O O Y Ta Y O O Ta O O O Y O O Y O Y O O", "tags": "1010111100011110001000011011000000011001111000111010100111000110000100011122122211121221221112212221211211121222212111221211212111222211212111221111111111111111111111", "positions_angstrom": [[0.388, 4.165, 11.928], [3.743, 7.962, 6.495], [10.092, 7.986, 13.46], [6.683, 7.696, 8.39], [9.504, 6.804, 12.416], [1.244, 7.802, 9.83], [6.228, 9.526, 12.263], [2.694, 5.582, 9.51], [7.82, 4.75, 7.548], [2.595, 2.684, 7.825], [5.491, 1.182, 6.662], [2.959, 0.727, 13.416], [5.33, 5.361, 12.788], [5.621, 0.343, 13.051], [6.034, 9.783, 10.676], [7.615, 5.301, 9.067], [2.109, 6.927, 8.805], [10.08, 1.79, 8.661], [6.071, 6.785, 10.772], [6.416, 6.373, 9.275], [4.412, 10.348, 8.624], [3.906, 3.559, 8.144], [4.159, 0.345, 7.087], [8.642, 1.052, 11.64], [3.449, 6.817, 11.911], [9.396, 4.462, 7.385], [6.87, 3.364, 11.925], [4.281, 1.127, 10.984], [6.806, 7.455, 6.778], [1.114, 6.364, 7.673], [6.284, 1.548, 9.158], [2.072, 2.208, 9.261], [2.573, 7.153, 5.643], [4.028, 4.717, 9.265], [5.128, 5.672, 8.612], [0.131, 3.787, 10.361], [10.18, 8.245, 9.899], [6.64, 1.864, 7.592], [7.368, 5.939, 6.523], [0.222, 5.721, 12.343], [1.558, 4.111, 16.501], [1.91, 3.81, 12.374], [10.059, 0.357, 11.696], [9.496, 8.738, 6.85], [3.752, 9.564, 6.195], [1.523, 3.654, 7.151], [4.275, 1.219, 12.619], [0.574, 2.307, 9.831], [4.564, 4.101, 10.653], [0.493, 5.216, 5.455], [5.478, 8.173, 12.817], [6.892, 3.44, 7.315], [8.145, 6.329, 13.052], [9.544, 8.254, 8.412], [1.056, 6.641, 6.081], [9.325, 7.281, 10.872], [10.191, 9.659, 10.641], [0.71, 1.409, 11.182], [3.296, 7.754, 8.06], [2.926, 1.389, 6.934], [8.011, 1.134, 7.195], [0.056, 0.119, 13.264], [5.394, 3.861, 12.005], [10.473, 7.84, 5.898], [5.292, 7.533, 6.163], [9.605, 1.288, 7.167], [10.063, 10.273, 6.785], [5.267, 0.471, 9.855], [0.107, 3.94, 6.447], [7.954, 8.522, 6.308], [10.096, 2.412, 6.059], [5.016, 6.849, 11.974], [5.749, 2.184, 20.734], [8.393, 9.106, 20.338], [1.794, 3.917, 22.55], [8.514, 0.416, 23.932], [7.05, 2.052, 18.805], [4.512, 7.422, 22.357], [3.267, 0.418, 23.942], [5.928, 2.168, 22.831], [5.507, 6.932, 18.385], [1.495, 9.182, 18.461], [1.642, 1.954, 18.993], [9.764, 3.92, 22.346], [0.417, 2.057, 20.66], [9.763, 0.419, 22.35], [4.563, 2.171, 24.308], [5.198, 9.143, 20.602], [4.513, 0.422, 22.354], [0.68, 5.668, 22.832], [8.286, 0.449, 18.448], [7.504, 8.012, 15.302], [7.617, 2.247, 16.802], [9.762, 7.419, 22.347], [1.793, 7.42, 22.552], [5.534, 0.8, 18.558], [9.811, 2.171, 24.306], [7.371, 9.169, 24.356], [7.37, 5.664, 24.361], [9.086, 0.66, 16.572], [5.928, 9.168, 22.834], [0.781, 3.958, 19.082], [-0.009, 4.616, 16.542], [2.12, 2.168, 24.367], [9.558, 7.564, 20.309], [9.454, 0.308, 20.175], [8.442, 5.886, 19.958], [2.121, 9.169, 24.366], [0.474, 9.22, 20.626], [3.265, 7.418, 23.944], [7.042, 0.418, 22.54], [4.513, 3.926, 22.356], [1.793, 0.418, 22.554], [3.29, 2.432, 20.004], [0.68, 2.168, 22.835], [4.67, 5.988, 15.239], [6.949, 5.534, 18.64], [5.788, 5.672, 20.69], [9.812, 9.164, 24.306], [8.517, 7.415, 23.933], [9.627, 3.885, 20.212], [7.37, 2.166, 24.355], [4.493, 0.522, 20.13], [4.557, 7.293, 20.109], [0.679, 9.167, 22.835], [1.607, 5.874, 19.13], [7.043, 3.918, 22.541], [2.878, 7.683, 18.983], [8.42, 2.135, 20.39], [2.222, 9.105, 16.661], [7.04, 7.416, 22.548], [3.265, 3.918, 23.943], [9.812, 5.666, 24.303], [8.516, 3.916, 23.931], [0.383, 5.761, 20.764], [1.946, 2.689, 17.202], [4.562, 5.669, 24.318], [2.345, 5.36, 17.279], [2.12, 5.669, 24.363], [4.579, 3.912, 20.292], [0.294, 7.442, 18.652], [5.815, 3.872, 18.684], [4.564, 9.171, 24.312], [5.926, 5.666, 22.839], [3.563, 7.155, 16.529], [7.928, 3.996, 14.753], [3.269, 5.479, 20.172], [10.001, 3.233, 12.934], [4.541, 2.818, 12.975], [2.959, 5.499, 13.616], [8.619, 9.058, 14.365], [1.389, 9.077, 14.517], [8.017, 0.336, 14.89], [2.28, 7.205, 14.752], [8.741, 3.813, 16.401], [10.021, 9.5, 15.784], [7.646, 5.484, 16.783], [8.492, 3.816, 18.505], [1.287, 2.193, 13.759], [7.757, 9.29, 12.683], [9.98, 2.216, 15.783], [8.035, 2.228, 13.251], [0.274, 0.417, 18.408], [6.79, 5.972, 14.681], [2.719, 0.088, 19.264], [2.031, 3.946, 14.986]]}, "run_times": ["melt and quench of 2 cells with the learned potential PET-MAD, 64 runs (166 atoms): 3,038 to 5,411 s each on 4 vCPUs (AMD EPYC).", "r²SCAN relaxation, 128 runs (166 atoms): 117 to 782 s each on 16 vCPUs (AMD EPYC, Intel Xeon).", "HSE06 single point, 4 runs (166 atoms): 373 to 841 s each on 16 vCPUs (AMD EPYC, Intel Xeon)."]}